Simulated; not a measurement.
{"formula": "EuSn5I12", "space_group": "C2/m", "property": "magnetic ordering temperature, exchange couplings and magnons", "method": {"name": "r²SCAN+U (U = 5.4 eV on Eu) linear response, with a classical Monte Carlo", "program": "The DFT code and UppASD 6.0.2", "known_error": "In our tests its ordering temperature was within a fifth of the measured one for two antiferromagnetic insulators of Eu, but up to nearly twice it for two ferromagnetic ones and for MnF₂, and 14 to 41% too low for 9 of 12 insulators of 3d elements."}, "notes": ["These values belong to the calculated collinear order, which may well not be the real one, and another order would have others.", "The spins are turned slightly, with all the electrons free to relax, and the energy is mapped on E = −Σ J e·e over pairs of unit vectors, so a positive J favours parallel spins.", "The response is on a k-mesh of 30 points, with 192 empty bands and a smearing of 0.05 eV.", "The values leave out spin–orbit coupling.", "The remaining notes are on the crystal's structure and ground state.", "r²SCAN can make the volume of a compound of divalent Eu 5% too small.", "r²SCAN puts europium's filled 4f states too high, so the real gap may be much wider than r²SCAN's.", "The ground state's band edges weren't searched for again with spin–orbit coupling, so its gap with that may be too wide. The ground state's two gaps alone don't show whether spin–orbit coupling has inverted the bands.", "With spin–orbit coupling a gap in r²SCAN+rVV10 is usually too narrow, unless the bands are inverted, so it needn't be nearer the real one than the gap without.", "r²SCAN+rVV10 can choose the wrong magnetic order, or give one to a crystal that really has none."], "caution": "Some of these results are doubtful; see the notes after them.", "structure": {"cell": {"a": 7.808, "b": 13.525, "c": 14.294, "beta": 79.5}, "sites": [["Eu", "2a", 0, 0, 0], ["Sn", "2d", 0, 0.5, 0.5], ["Sn", "4g", 0, 0.3333, 0], ["Sn", "4h", 0, 0.1668, 0.5], ["I", "4i", 0.2098, 0, 0.3691], ["I", "4i", 0.3815, 0, 0.8681], ["I", "8j", 0.2107, 0.3336, 0.3688], ["I", "8j", 0.1247, 0.1688, 0.132]], "relaxed_in": "r²SCAN+rVV10", "starting_structure": "a guess, made by putting other elements into another crystal's structure, and relaxing or resizing it with learned potentials"}, "values": {"curie_temperature_K": null}, "ground_state": {"method": "r²SCAN+rVV10", "program": "dft", "energy_above_hull_meV_per_atom": 2, "magnetic_order": "ferromagnetic", "kind_of_order_is_decided_in_this_method": false}, "notes_on_the_results": {"notes": ["In this calculation it is an insulator. Its spins are Eu 6.96 μB, with what they induce around them.", "No coupling reaches 0.01 meV, so its spins are as good as free, and there are no values.", "In our tests this response put near neighbours' couplings up to about 4 meV too far in favour of the order that it started from. With couplings as weak as these, that can decide whether the order is stable, and raise its temperature and its magnons' energies and speeds.", "The remaining notes are on the crystal's structure and ground state.", "The magnetic order is undecided, since the lowest states are too close to rank with confidence. The spins lie 7.8 Å or more apart and hardly couple, so they would be paramagnetic at all but the lowest temperatures."]}, "run_times": {"this_property": ["r²SCAN+U single point (18 atoms, 24 k-points, spin-polarised, light settings): 13 s on 16 vCPUs (Intel Xeon).", "r²SCAN+U single point with exchange couplings (18 atoms, 30 k-points, spin-polarised): 2.0 min on 32 vCPUs (AMD EPYC).", "Together these used 68 vCPU-minutes."]}}